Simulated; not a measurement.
{"formula": "La4YMg3", "space_group": "P4/mmm", "property": "plasma frequency and Fermi velocity", "method": {"name": "r²SCAN", "program": "The DFT code and BoltzTraP2 26.3.1", "known_error": "In our tests on 28 metals, its plasma frequencies missed the measured ones by 13% in the median and were mostly too high, most of all in the magnets Fe and FeSn, at 1.7 and 2.6 times the measured."}, "notes": ["BoltzTraP2 interpolated the bands from 756 irreducible k-points. The sums over the Fermi surface are at 300 K, without spin–orbit coupling. The plasma frequency is Drude's, unscreened. All electrons are taken to have one mean free path λ, which isn't calculated. Correlations that make electrons heavier are left out.", "These are the figures of the magnetic order that is given, and can change much with that order.", "The remaining notes are on the crystal's structure and ground state.", "r²SCAN can give a metal moments that are too large, or that the real one lacks, and can choose the wrong order."], "structure": {"cell": {"a": 3.938, "c": 16.907}, "sites": [["La", "2g", 0, 0, 0.1425], ["La", "2g", 0, 0, 0.3812], ["Y", "1c", 0.5, 0.5, 0], ["Mg", "1d", 0.5, 0.5, 0.5], ["Mg", "2h", 0.5, 0.5, 0.2614]], "relaxed_in": "r²SCAN", "starting_structure": "a calculated one from the Alexandria database"}, "values": {"plasma_frequency_eV": 2.57, "rms_fermi_velocity_1e5_m_per_s": 3.32, "resistivity_times_mean_free_path_1e-16_ohm_m2": 27.0, "lowest_plasma_frequency_eV": 0.99, "highest_plasma_frequency_eV": 3.07, "resistivity_times_mean_free_path_along_best_axis_1e-16_ohm_m2": 19.1, "resistivity_times_mean_free_path_along_worst_axis_1e-16_ohm_m2": 156}, "ground_state": {"method": "r²SCAN", "program": "dft", "energy_above_hull_meV_per_atom": 22, "magnetic_order": "antiferromagnetic"}, "notes_on_the_results": {"notes": ["The plasma frequency is 3.07 eV in the ab plane and 0.99 along c, with a root mean square of 2.57. On their own k-mesh, these sums have 0.75 states per eV and atom at the Fermi level.", "The resistivity times λ is 19.1 × 10⁻¹⁶ Ω m² in the ab plane and 156 along c, with a harmonic mean of 27.0."]}, "run_times": {"this_property": ["r²SCAN single point with band energies, 10 runs (16 atoms, 162 k-points, spin-polarised): from 33 s (bands at 28 k-points) to 2.9 min (bands at 312 k-points) on 16 vCPUs (AMD EPYC), summing to 19 min.", "BoltzTraP2, band interpolation and Boltzmann transport, 5 runs (16 atoms, 30 bands): from 3 s (64 irreducible k-points) to 13 s (756 irreducible k-points) on 4 vCPUs (AMD EPYC), summing to 29 s.", "Together these used 5.2 vCPU-hours."]}}